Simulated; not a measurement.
{"step": "SiH3Br* → SiH3* + Br*", "face": "tetragonal MoSi₂(110)", "about": "Part of a network of reactions for the thermal atomic layer deposition of MoSi2 on itself. The slab was cut from the crystal at rev-vdW-DF2's lattice (a = 3.215, c = 7.867 Å), and is 6.8 Å thick, with its lowest 50% of atoms held and Mo and Si outermost. In rev-vdW-DF2 its surface energy is 8% above that of the lowest face that was tried, (112), at chemical potentials midway between those of the film's equilibria with its two neighbouring solids. In rev-vdW-DF2's tests of this slab with Cl, CO and an adatom, a finer k-mesh than the energies' moved an energy of adsorption by up to 0.005 eV (0.2%), a wider cell (where the site was the same) by 0.007 eV (0.3%), and more held layers by 0.04 eV (2.1%), where the percentages are of those energies' mean size. The film is taken to be this form of the crystal, though it may grow in another, or be amorphous.", "method": "Plane-wave PAW DFT in our DFT code. rev-vdW-DF2 made the structures and vibrations, from starts that learned potentials proposed, and r²SCAN+rVV10, optB88-vdW and RPBE are single points on those structures. optB88-vdW is close kin to rev-vdW-DF2, so their agreement shows little, and RPBE has no dispersion, so it binds large fragments too weakly. A star marks what is adsorbed. Each fragment is alone in its cell on a clean face, where a film that grows is crowded and rough. Energies are electronic, with no zero-point energy unless they say so. The slab is Mo28Si56, with its lowest 42 atoms held, in a cell of 1.25 nm² by 22.5 Å, with a dipole correction. Its k-mesh is 2×2 shifted for structures and 3×3 for energies, which are extrapolated from a Gaussian smearing of 0.2 eV. Each energy had a search for lower electronic states. rev-vdW-DF2's also tested for a magnet, and the other methods have spin only where it found one. Wavenumbers are with the slab held still, so by the reduced mass the stretch of a bond to one of its atoms is too low, by up to about half where that atom is much the lighter. Reactants and products are each at their lowest found, and apart, from runs that aren't among those timed here. For a metal complex that any cycle doses, a whole silane, H2, O2, O3 and N2O, that is only among the forms in which it lands from the gas. Free molecules and solids were relaxed in rev-vdW-DF2 too, in cells and meshes of their own, and each method has one cutoff for them and the slab. Atoms count as bonded within 1.22 times the sum of their covalent radii plus 0.1 Å, and hollows of different stacking aren't told apart.", "search": "The learned potential PET-MAD began 18 scans and 40 guesses with the bonds half made, and refined the lowest, which it also tried at 24 other places. Another learned potential climbed from 32 copies of the lowest tops. DFT tried 2 of the lowest paths, and a lower one may exist. Moves between sites and conformers are taken to be faster than the step. One calculator jumped between all these structures, which is the likely cause of any warning on its trajectory's energy.", "known_errors": ["Against 15 barriers of small molecules on Ru, Rh, Ir and NiAl, derived from measurements (three are those of functionals that match molecular beams, one of them RPBE), the mean absolute error was 0.41 eV (46% of the mean size) in rev-vdW-DF2, 0.50 (55%) in r²SCAN+rVV10, 0.35 (39%) in optB88-vdW and 0.16 (18%) in RPBE. On average rev-vdW-DF2 put the 7 from the gas 0.56 eV (77%) too low, the 5 splittings on the surface 0.29 eV (31%) too low and the 3 recombinations 0.28 eV (22%) too high. In rev-vdW-DF2, 29 differences between them of over 0.2 eV (0.87 on average) were 58% off, and 86% had the right sign. So rev-vdW-DF2 missed our pass mark (0.2 eV and 25%, with differences under 50% off and 85% right in sign). RPBE met it. Trends between faces are barely tested. No measured case had a halogen, a precursor or a large ligand, or was on Mo or a silicide.", "A random 162 steps were searched again on PET-MAD alone, about three times as hard and from another seed. In rev-vdW-DF2 its top was over 0.1 eV lower (about 14% of a typical barrier) in 24, and that much higher in 11. Only 10 of the lower ones were converged saddles that lead to the products, and those were at most 0.5 eV lower.", "As a test of the program alone, VASP made r²SCAN+rVV10 single points on the same structures for 1099 steps of smaller fragments without spin. Its barriers differed from our DFT code's by a mean 0.004 eV (0.6% of their mean size), and by at most 0.03."], "outcome": "The top is a saddle that was converged on DFT's forces, with a negative curvature along its mode. DFT relaxations from its two sides gave the structures before and after it. Those could stop at 0.05 eV/Å, so either may be a shelf and no true minimum.", "top_above_the_reactants_eV": {"rev-vdW-DF2": 0.08, "r²SCAN+rVV10": 0.07, "optB88-vdW": 0.08, "RPBE": 0.12, "range": "0.05 eV, of values near zero (0.01 eV without RPBE)"}, "top_above_the_free_molecule_eV": {"rev-vdW-DF2": -1.71, "r²SCAN+rVV10": -1.73, "optB88-vdW": -1.62, "RPBE": -0.76, "range": "0.97 eV, 67% of their mean size (0.11 eV without RPBE)", "signs": "agree"}, "reaction_energy_eV": {"rev-vdW-DF2": -0.12, "r²SCAN+rVV10": -0.13, "optB88-vdW": -0.16, "RPBE": -0.17, "range": "0.05 eV, 34% of their mean size (0.04 eV without RPBE)", "signs": "agree"}, "rates": {"about": "By transition-state theory, at kT/h over the highest in free energy of the top and the two sides, with no tunnelling, diffusion or count of equivalent paths. Where two fragments meet, a constant is per site, and is to be multiplied by both coverages. The adsorbate's atoms vibrate harmonically on a rigid slab, with imaginary modes and those under 50 cm⁻¹ raised to that, which understates the entropy of what is loosely bound.", "°C": [200, 300, 400], "forward": {"rev-vdW-DF2_zero_point_change_to_the_top_eV": -0.01, "rev-vdW-DF2_prefactor_over_the_top_at_300_°C_per_s": "3.5e+12", "log10_rate_constant_per_s": {"rev-vdW-DF2": [11.8, 11.9, 12.0], "r²SCAN+rVV10": [11.8, 12.0, 12.1], "optB88-vdW": [11.8, 11.9, 12.0], "RPBE": [11.4, 11.6, 11.8], "range": [0.4, 0.4, 0.3], "range_without_RPBE": [0.0, 0.1, 0.1]}}, "backward": {"rev-vdW-DF2_zero_point_change_to_the_top_eV": 0.0, "rev-vdW-DF2_prefactor_over_the_top_at_300_°C_per_s": "2.2e+12", "log10_rate_constant_per_s": {"rev-vdW-DF2": [10.2, 10.6, 10.8], "r²SCAN+rVV10": [10.2, 10.6, 10.8], "optB88-vdW": [9.8, 10.2, 10.6], "RPBE": [9.3, 9.9, 10.2], "range": [0.9, 0.7, 0.6], "range_without_RPBE": [0.4, 0.4, 0.2]}}, "from_the_gas": {"about": "Of an ideal gas that is trapped at every collision, and then either leaves or takes this step, on 15 sites a nm².", "collisions_per_site_and_s_at_10_Pa": [7700.0, 7000.0, 6400.0], "log10_chance_per_collision": {"rev-vdW-DF2": [0.0, 0.0, 0.0], "r²SCAN+rVV10": [0.0, 0.0, 0.0], "optB88-vdW": [0.0, 0.0, 0.0], "RPBE": [0.0, 0.0, 0.0], "range": [0.0, 0.0, 0.0], "range_without_RPBE": [0.0, 0.0, 0.0]}}}, "in_rev-vdW-DF2": {"apart": {"SiH3Br*": "Si to 1 Mo; H to 1 Mo; Br to 1 Mo", "Br*": "Br to 1 Mo", "SiH3*": "Si to 1 Mo and 1 Si; H to 1 Mo"}, "along_the_path": {"before": {"eV_against_the_top_on_the_structures_mesh": -0.11, "parting_Si1–Br5_Å": 2.62, "bonded": "Si to 1 Mo; H to 1 Mo; Br to 1 Mo"}, "top": {"eV_against_the_top_on_the_structures_mesh": 0.0, "parting_Si1–Br5_Å": 2.99, "bonded": "Si to 1 Mo and 2 Si; H to 1 Mo; Br to 1 Mo"}, "after": {"eV_against_the_top_on_the_structures_mesh": -0.07, "parting_Si1–Br5_Å": 3.32, "bonded": "Si to 1 Mo and 2 Si; H to 1 Mo; Br to 1 Mo"}}, "at_the_top": {"bonds_to_the_slab_Å": {"Si1–Mo(s)": [2.55], "Si1–Si(s)": [2.73, 2.73], "H4–Mo(s)": [1.87], "Br5–Mo(s)": [2.63]}, "own_bonds_Å": {"Si1–H2": 1.5, "Si1–H3": 1.5, "Si1–H4": 1.66}, "bader_charge_e": -0.58, "bader_charges_e": {"Si1": 1.76, "H2": -0.63, "H3": -0.63, "H4": -0.55, "Br5": -0.53}, "work_function_eV": {"clean": 4.45, "with_it": 4.76}, "d_band_centre_of_the_bonded_atoms_when_clean_eV": -0.11, "largest_move_of_a_slab_atom_Å": 0.12, "wavenumbers_cm-1": "47i 33 100 113 151 258 345 461 624 699 893 1280 1405 2115 2128", "structure_Å": "Si1 0.00 0.00 2.11; H2 1.23 -0.10 2.95; H3 -1.18 0.34 2.97; H4 -0.30 -1.60 1.79; Br5 0.55 2.90 2.58; Si(s) 1.52 0.64 -0.07; Si(s) -1.17 1.16 -0.06; Mo(s) -0.25 -1.31 -0.06; Mo(s) 0.60 3.11 -0.04"}}, "doubts": ["Some of these results are doubtful; see the notes after them."], "notes_on_the_results": {"doubts": ["On PET-MAD the molecule broke as it landed in 15 of 40 tries, so it probably also has a faster way to split than this one."]}, "run_times": ["a search for a fragment's poses with the learned potential PET-MAD (89 atoms): 282 s on 16 vCPUs (AMD EPYC).", "a search for a step's saddles with the learned potential PET-MAD (89 atoms): 714 s on 16 vCPUs (Intel Xeon).", "rev-vdW-DF2 search for a saddle and its ends in our DFT code, with the learned potential PET-MAD choosing the steps, 2 runs (89 atoms): 312 to 348 s each on 16 vCPUs (AMD EPYC).", "rev-vdW-DF2 relaxation of a slab in our DFT code (84 atoms): 23 s on 16 vCPUs (AMD EPYC).", "rev-vdW-DF2 single point on a slab in our DFT code, with a search for lower electronic states, 3 runs (84 to 89 atoms): 35 to 324 s each on 16 vCPUs (AMD EPYC, Intel Xeon).", "r²SCAN+rVV10 single point on a slab in our DFT code, with a search for lower electronic states, 2 runs (84 to 89 atoms): 114 to 251 s each on 16 vCPUs (AMD EPYC, Intel Xeon).", "optB88-vdW single point on a slab in our DFT code, with a search for lower electronic states, 2 runs (84 to 89 atoms): 40 to 63 s each on 16 vCPUs (AMD EPYC, Intel Xeon).", "RPBE single point on a slab in our DFT code, with a search for lower electronic states, 2 runs (84 to 89 atoms): 24 to 101 s each on 16 vCPUs (AMD EPYC, Intel Xeon).", "searches for saddles and their ends with a learned potential, and not DFT (89 atoms): 17 s on one shared H100.", "rev-vdW-DF2 force constants of an adsorbate by finite differences in our DFT code (89 atoms): 486 s on 16 vCPUs (Intel Xeon)."]}